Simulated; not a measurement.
{"formula": "Sc2HfRh5Si2", "space_group": "P4/mbm", "property": "plasma frequency and Fermi velocity", "method": {"name": "r²SCAN", "program": "The DFT code and BoltzTraP2 26.3.1", "known_error": "In our tests on 28 metals, its plasma frequencies missed the measured ones by 13% in the median and were mostly too high, most of all in the magnets Fe and FeSn, at 1.7 and 2.6 times the measured."}, "notes": ["BoltzTraP2 interpolated the bands from 1152 irreducible k-points. The sums over the Fermi surface are at 300 K, without spin–orbit coupling. The plasma frequency is Drude's, unscreened. All electrons are taken to have one mean free path λ, which isn't calculated. Correlations that make electrons heavier are left out."], "caution": "Some of these results are doubtful; see the notes after them.", "structure": {"cell": {"a": 9.456, "c": 3.498}, "sites": [["Sc", "4g", 0.1725, 0.6725, 0], ["Hf", "2a", 0, 0, 0], ["Rh", "2c", 0, 0.5, 0.5], ["Rh", "8j", 0.0712, 0.2129, 0.5], ["Si", "4g", 0.3752, 0.8752, 0]], "relaxed_in": "r²SCAN", "starting_structure": "a calculated one from the Alexandria database"}, "values": {"plasma_frequency_eV": 4.23, "rms_fermi_velocity_1e5_m_per_s": 5.48, "resistivity_times_mean_free_path_1e-16_ohm_m2": 16.4, "lowest_plasma_frequency_eV": 1.57, "highest_plasma_frequency_eV": 6.97, "resistivity_times_mean_free_path_along_best_axis_1e-16_ohm_m2": 6.5, "resistivity_times_mean_free_path_along_worst_axis_1e-16_ohm_m2": 69.6}, "ground_state": {"method": "r²SCAN", "program": "dft", "energy_above_hull_meV_per_atom": 13, "magnetic_order": "none"}, "notes_on_the_results": {"notes": ["The plasma frequency is 1.57 eV in the ab plane and 6.97 along c, with a root mean square of 4.23. On their own k-mesh, these sums have 0.36 states per eV and atom at the Fermi level.", "The resistivity times λ is 69.6 × 10⁻¹⁶ Ω m² in the ab plane and 6.50 along c, with a harmonic mean of 16.4.", "Its free electrons move almost only along one direction. Such a metal often opens a gap by a Peierls distortion, which needs a larger cell or less symmetry than the relaxation allows."]}, "run_times": {"this_property": ["r²SCAN single point with band energies, 10 runs (20 atoms, 144 k-points): from 12 s (bands at 84 k-points) to 2.2 min (bands at 576 k-points) on 16 vCPUs, summing to 8.9 min.", "BoltzTraP2, band interpolation and Boltzmann transport, 5 runs (20 atoms): from 5 s (14 bands, 190 irreducible k-points) to 13 s (14 bands, 1,152 irreducible k-points) on 4 vCPUs, summing to 40 s.", "Together these used 2.4 vCPU-hours."]}}